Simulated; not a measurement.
{"formula": "MnPd4Au4", "space_group": "I4/mmm", "property": "relaxed structure and formation energy", "method": {"name": "r²SCAN", "program": "dft", "known_error": "On magnetic metals in our tests, it missed measured formation enthalpies by 0.08 eV per atom and volumes by 2% on average. Its competing phases and elements may have used any of our builds. Put on one zero, their energies agreed within 0.13 meV per atom in nine of ten, but about one magnetic run in fifty ended in another state."}, "notes": ["A learned potential took the relaxation's first steps, and DFT finished it. No distortion of lower symmetry was looked for, except any that an order of spins or orbitals brings, so the crystal may be unstable against one.", "The values with spin–orbit coupling rest on a further run, with no atom moved and the spins started along c. All the others leave it out.", "The hull is built from a list of measured and predicted phases of these elements, in the same method. Most of those were relaxed by a learned potential and then loosely by DFT, which in a few left the potential's cell as it was.", "In our tests the cohesive energies of 22 transition metals missed by 0.4 eV per atom on average, and a compound carries its elements' errors in proportion.", "The states at the Fermi level are averaged over about 0.1 eV.", "The formation energy is relative to antiferromagnetic δ-Mn (lower in r²SCAN than its usual form), fcc Pd (ferromagnetic in r²SCAN, unlike the real metal; the moments lower that metal by about 10 meV per Pd atom) and fcc Au.", "Our list of phases has no other structure of this formula, so none was compared.", "r²SCAN can give a metal moments that are too large, or that the real one lacks, and can choose the wrong order."], "structure": {"cell": {"a": 8.529, "c": 3.963}, "sites": [["Mn", "2a", 0, 0, 0], ["Pd", "8h", 0.3366, 0.3366, 0], ["Au", "8i", 0.3268, 0, 0]], "relaxed_in": "r²SCAN", "before_relaxation": {"source": "a calculated one from the Alexandria database", "space_group": "I4/mmm", "cell": {"a": 8.593, "c": 4.002}, "sites": [["Mn", "2a", 0, 0, 0], ["Pd", "8h", 0.3372, 0.3372, 0], ["Au", "8i", 0.3267, 0, 0]]}}, "values": {"formation_energy_eV_per_atom": -0.241, "energy_above_hull_meV_per_atom": 4, "cohesive_energy_eV_per_atom": 3.94, "band_gap_eV": 0.0, "states_at_fermi_level_per_eV_per_atom": 0.32, "unenhanced_sommerfeld_coefficient_mJ_per_K2_per_mol_of_atoms": 0.76, "density_g_per_cm3": 14.61, "volume_Å3_per_atom": 16.02, "magnetic_order": "ferromagnetic", "kind_of_order_is_decided_in_this_method": true, "net_moment_μB_per_formula_unit": 4.59, "formation_energy_with_spin_orbit_eV_per_atom": -0.247, "band_gap_with_spin_orbit_eV": 0.0, "states_at_fermi_level_with_spin_orbit_per_eV_per_atom": 0.33, "dimensions_of_bonding": 3, "is_polar": false, "nearest_neighbours_Å": {"Mn–Au": 2.79, "Pd–Pd": 2.79}, "neighbours": {"Mn": "4 Au at 2.79 Å and 8 Pd at 2.80 Å [cuboctahedron]", "Pd": "4 Pd (2 at 2.79 and 2 at 2.88 Å), 6 Au (4 at 2.80 and 2 at 2.87 Å) and 2 Mn at 2.80 Å [cuboctahedron]", "Au": "1 Mn at 2.79 Å, 6 Pd (4 at 2.80 and 2 at 2.87 Å) and 5 Au (4 at 2.88 and 1 at 2.95 Å) [cuboctahedron]"}, "shortest_distances_of_other_pairs_Å": {"Mn–Mn": 3.96}, "lowest_mixture_of_other_formulas": [{"formula": "MnPd3Au2", "space_group": "Cmmm", "share_of_atoms": 0.667, "formation_energy_eV_per_atom": -0.315, "structure_is_by_analogy": true}, {"formula": "Pd4Au7", "space_group": "P-1", "share_of_atoms": 0.222, "formation_energy_eV_per_atom": -0.107, "structure_is_by_analogy": true}, {"formula": "Pd3Au8", "space_group": "C2/m", "share_of_atoms": 0.111, "formation_energy_eV_per_atom": -0.099, "structure_is_from": "Alexandria"}], "energy_above_that_mixture_meV_per_atom": 4}, "notes_on_the_results": {"notes": ["The relaxed crystal is itself among the listed phases, one from Alexandria."]}, "run_times": {"relaxation_and_ground_state": ["The learned potential PET-OMat, first guess at the structure, which DFT may not use (9 atoms): 7 s on 4 vCPUs (Intel Xeon).", "r²SCAN single point, 4 runs (9 atoms, spin-polarised): from 12 s (81 k-points) to 32 s (648 k-points) on 4 vCPUs (AMD EPYC), summing to 86 s.", "r²SCAN single point, 6 runs (spin-polarised): from 12 s (9 atoms, 768 k-points, light settings) to 87 s (36 atoms, 192 k-points, light settings) on 16 vCPUs (AMD EPYC), summing to 3.3 min.", "r²SCAN relaxation, 2 runs (spin-polarised): 14 s (9 atoms, 320 k-points, 5 steps) and 52 s (18 atoms, 324 k-points, 4 steps) on 16 vCPUs (AMD EPYC).", "r²SCAN single point (18 atoms, 324 k-points, spin-polarised): 2.1 min on 32 vCPUs (AMD EPYC).", "r²SCAN relaxation (18 atoms, 324 k-points, spin-polarised, 4 steps): 5.7 min on 32 vCPUs (AMD EPYC).", "r²SCAN single point with band energies (9 atoms, 648 k-points, bands at 150 k-points, spin-polarised): 31 s on 16 vCPUs (AMD EPYC).", "r²SCAN single point with density of states (9 atoms, 192 k-points, 1,536-point k-mesh for the density of states, spin-polarised): 13 s on 16 vCPUs (AMD EPYC).", "r²SCAN+SOC single point with density of states (9 atoms, 192 k-points, 1,536-point k-mesh for the density of states): 39 s on 16 vCPUs (AMD EPYC).", "Together these used 5.8 vCPU-hours."]}}